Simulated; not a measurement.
{"series": "Responses to fields and strains: Fluorite oxides with 2 Mg on cation sites and 2 anion vacancies, in a cell of 32 formula units, as a (001) film at +2% strain", "what_changes": "the host", "about": "These values are gathered from the members' own records, and the series may have further members that aren't given here. A pair of members is compared in the methods that have both. The methods disagree on it if two put it in opposite orders, each by more than any stated margin, and it's otherwise too close to tell if one is within that margin. Signs are counted likewise. A percentage is null where the mean size is within the margin. Agreement between methods doesn't show that they're right.", "quantities": [{"quantity": "the polar phase's static permittivity normal to the film", "methods_and_checks": ["DFT, for one domain at 0 K, from structures that the learned potential PET-MAD proposed. Each functional has its own relaxations. Against measurements, the static permittivity of stress-free cells in r²SCAN+rVV10 had errors of −31 to +145% (8 values) in HfO2 and its alloys and −11 to +27% (6 values) in ZrO2 and its alloys."], "members": [{"member": "Hf0.5Zr0.5O2", "r²SCAN+rVV10": 27.0, "r²SCAN": 28.1, "PBEsol": 27.8, "LDA": 25.9}, {"member": "HfO2", "r²SCAN+rVV10": 23.5, "r²SCAN": 24.5, "PBEsol": 24.6, "LDA": 23.0}, {"member": "ZrO2", "note": "In r²SCAN the polar cell lies 26% of the way from the pure phase to the tetragonal phase, so its piezoelectric constants can be far from an undistorted one's. The polar phase's ions don't respond linearly to fields of ±1 MV/cm in r²SCAN+rVV10, so its linear values may hold only for much smaller ones.", "r²SCAN+rVV10": 38.8, "r²SCAN": 48.3, "PBEsol": 35.6}], "agreement": {"margin": 0.4, "all methods": {"on_each_member's_sign": {"agree": 3, "disagree": 0}, "on_each_pair's_order": {"agree": 3, "disagree": 0}}, "r²SCAN against r²SCAN+rVV10": {"on_each_member's_sign": {"agree": 3, "disagree": 0}, "on_each_pair's_order": {"agree": 3, "disagree": 0}, "mean_difference": 3.87, "mean_absolute_difference_as_percent_of_the_mean_size": 13.0, "mean_absolute_difference_in_changes_between_members_as_percent_of_their_mean_size": 55.6}, "PBEsol against r²SCAN+rVV10": {"on_each_member's_sign": {"agree": 3, "disagree": 0}, "on_each_pair's_order": {"agree": 3, "disagree": 0}, "mean_difference": -0.433, "mean_absolute_difference_as_percent_of_the_mean_size": 5.7, "mean_absolute_difference_in_changes_between_members_as_percent_of_their_mean_size": 28.1}, "LDA against r²SCAN+rVV10": {"on_each_member's_sign": {"agree": 2, "disagree": 0}, "on_each_pair's_order": {"agree": 1, "disagree": 0}, "mean_difference": -0.8, "mean_absolute_difference_as_percent_of_the_mean_size": 3.2, "mean_absolute_difference_in_changes_between_members_as_percent_of_their_mean_size": 17.1}}}, {"quantity": "the polar phase's e33, in C/m²", "methods_and_checks": ["DFT, for one domain at 0 K, from structures that the learned potential PET-MAD proposed. Each functional has its own relaxations. Signs are for an axis along the polarisation, as counted from the fluorite structure. This quantity wasn't checked against measurements in HfO2 or ZrO2."], "members": [{"member": "Hf0.5Zr0.5O2", "r²SCAN": -1.39, "PBEsol": -1.38, "LDA": -1.45}, {"member": "HfO2", "r²SCAN": -1.39, "PBEsol": -1.38, "LDA": -1.43}, {"member": "ZrO2", "note": "In r²SCAN the polar cell lies 26% of the way from the pure phase to the tetragonal phase, so its piezoelectric constants can be far from an undistorted one's. The polar phase's ions don't respond linearly to fields of ±1 MV/cm in r²SCAN+rVV10, so its linear values may hold only for much smaller ones.", "r²SCAN": -1.95, "PBEsol": -1.63}]}, {"quantity": "the polar phase's d33 with its plane clamped, in pm/V", "methods_and_checks": ["DFT, for one domain at 0 K, from structures that the learned potential PET-MAD proposed. Each functional has its own relaxations. Signs are for an axis along the polarisation, as counted from the fluorite structure. This quantity wasn't checked against measurements in HfO2 or ZrO2."], "members": [{"member": "Hf0.5Zr0.5O2", "r²SCAN": -3.91, "PBEsol": -4.02, "LDA": -4.05}, {"member": "HfO2", "PBEsol": -3.93, "LDA": -3.91}, {"member": "ZrO2", "note": "In r²SCAN the polar cell lies 26% of the way from the pure phase to the tetragonal phase, so its piezoelectric constants can be far from an undistorted one's. The polar phase's ions don't respond linearly to fields of ±1 MV/cm in r²SCAN+rVV10, so its linear values may hold only for much smaller ones.", "r²SCAN": -7.08, "PBEsol": -4.99}]}, {"quantity": "the tetragonal phase's static permittivity normal to the film, with its fourfold axis in the film's plane", "methods_and_checks": ["DFT, for one domain at 0 K, from structures that the learned potential PET-MAD proposed. Each functional has its own relaxations. Against measurements, the static permittivity of stress-free cells in r²SCAN+rVV10 had errors of −31 to +145% (8 values) in HfO2 and its alloys and −11 to +27% (6 values) in ZrO2 and its alloys."], "members": [{"member": "Hf0.5Zr0.5O2", "note": "In every method the tetragonal cell has distorted with the cell's own period, and only 44 to 49% of the Hf and Zr that could have eight bonds keep them. That can halve its permittivity.", "r²SCAN+rVV10": 40.9, "LDA": 35.3}, {"member": "HfO2", "note": "In every method the tetragonal cell has distorted with the cell's own period, and only 53% of the Hf and Zr that could have eight bonds keep them. That can halve its permittivity. The tetragonal phase's ions don't respond linearly to fields of ±1 MV/cm in r²SCAN+rVV10, so its linear values may hold only for much smaller ones.", "r²SCAN+rVV10": 41.2, "LDA": 35.2}, {"member": "ZrO2", "note": "In r²SCAN+rVV10 the tetragonal cell has distorted with the cell's own period, and only 58% of the Hf and Zr that could have eight bonds keep them. That can halve its permittivity. In r²SCAN+rVV10 the tetragonal cell would deform if it were wholly free, so its permittivity is only that of a held cell. The other methods weren't tested for that. The tetragonal phase's ions don't respond linearly to fields of ±1 MV/cm in r²SCAN+rVV10, so its linear values may hold only for much smaller ones.", "r²SCAN+rVV10": 55.1}], "agreement": {"margin": 0.6, "LDA against r²SCAN+rVV10": {"on_each_member's_sign": {"agree": 2, "disagree": 0}, "on_each_pair's_order": {"agree": 0, "disagree": 0, "too_close_to_tell": 1}, "mean_difference": -5.8, "mean_absolute_difference_as_percent_of_the_mean_size": 14.1, "mean_absolute_difference_in_changes_between_members_as_percent_of_their_mean_size": null}}}, {"quantity": "the monoclinic phase's static permittivity normal to the film, with its long axis (when stress-free) in the film's plane and its twofold axis in the film's plane", "methods_and_checks": ["DFT, for one domain at 0 K, from structures that the learned potential PET-MAD proposed. Each functional has its own relaxations. Against measurements, the static permittivity of stress-free cells in r²SCAN+rVV10 had errors of −31 to +145% (8 values) in HfO2 and its alloys and −11 to +27% (6 values) in ZrO2 and its alloys."], "members": [{"member": "Hf0.5Zr0.5O2", "r²SCAN+rVV10": 19.3, "r²SCAN": 19.7, "PBEsol": 20.3, "LDA": 19.3}, {"member": "HfO2", "r²SCAN+rVV10": 18.1, "r²SCAN": 18.5, "PBEsol": 19.2, "LDA": 18.3}, {"member": "ZrO2", "r²SCAN+rVV10": 20.5, "r²SCAN": 20.9, "PBEsol": 21.5}], "agreement": {"margin": 0.2, "all methods": {"on_each_member's_sign": {"agree": 3, "disagree": 0}, "on_each_pair's_order": {"agree": 3, "disagree": 0}}, "r²SCAN against r²SCAN+rVV10": {"on_each_member's_sign": {"agree": 3, "disagree": 0}, "on_each_pair's_order": {"agree": 3, "disagree": 0}, "mean_difference": 0.4, "mean_absolute_difference_as_percent_of_the_mean_size": 2.1, "mean_absolute_difference_in_changes_between_members_as_percent_of_their_mean_size": 0.0}, "PBEsol against r²SCAN+rVV10": {"on_each_member's_sign": {"agree": 3, "disagree": 0}, "on_each_pair's_order": {"agree": 3, "disagree": 0}, "mean_difference": 1.03, "mean_absolute_difference_as_percent_of_the_mean_size": 5.4, "mean_absolute_difference_in_changes_between_members_as_percent_of_their_mean_size": 4.2}, "LDA against r²SCAN+rVV10": {"on_each_member's_sign": {"agree": 2, "disagree": 0}, "on_each_pair's_order": {"agree": 1, "disagree": 0}, "mean_difference": 0.1, "mean_absolute_difference_as_percent_of_the_mean_size": 0.5, "mean_absolute_difference_in_changes_between_members_as_percent_of_their_mean_size": 16.7}}}]}